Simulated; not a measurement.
{"formula": "ZrIr2Zn", "space_group": "P4/mmm", "property": "plasma frequency and Fermi velocity", "method": {"name": "r²SCAN", "program": "The DFT code and BoltzTraP2 26.3.1", "known_error": "In our tests on 28 metals, its plasma frequencies missed the measured ones by 13% in the median and were mostly too high, most of all in the magnets Fe and FeSn, at 1.7 and 2.6 times the measured."}, "notes": ["BoltzTraP2 interpolated the bands from 294 irreducible k-points. The sums over the Fermi surface are at 300 K, without spin–orbit coupling. The plasma frequency is Drude's, unscreened. All electrons are taken to have one mean free path λ, which isn't calculated. Correlations that make electrons heavier are left out."], "structure": {"cell": {"a": 4.179, "c": 3.551}, "sites": [["Zr", "1a", 0, 0, 0], ["Ir", "2e", 0, 0.5, 0.5], ["Zn", "1c", 0.5, 0.5, 0]], "relaxed_in": "r²SCAN", "starting_structure": "a calculated one from the Open Quantum Materials Database"}, "values": {"plasma_frequency_eV": 4.03, "rms_fermi_velocity_1e5_m_per_s": 6.65, "resistivity_times_mean_free_path_1e-16_ohm_m2": 21.7, "lowest_plasma_frequency_eV": 3.82, "highest_plasma_frequency_eV": 4.43, "resistivity_times_mean_free_path_along_best_axis_1e-16_ohm_m2": 17.4, "resistivity_times_mean_free_path_along_worst_axis_1e-16_ohm_m2": 24.8}, "ground_state": {"method": "r²SCAN", "program": "dft", "energy_above_hull_meV_per_atom": 0, "magnetic_order": "none"}, "notes_on_the_results": {"notes": ["The plasma frequency is 3.82 eV in the ab plane and 4.43 along c, with a root mean square of 4.03. On their own k-mesh, these sums have 0.22 states per eV and atom at the Fermi level.", "The resistivity times λ is 24.8 × 10⁻¹⁶ Ω m² in the ab plane and 17.4 along c, with a harmonic mean of 21.7."]}, "run_times": {"this_property": ["r²SCAN single point with band energies, 3 runs (4 atoms, 686 k-points): from 6 s (bands at 120 k-points) to 11 s (bands at 320 k-points) on 4 vCPUs (AMD EPYC), summing to 25 s.", "BoltzTraP2, band interpolation and Boltzmann transport, 2 runs (4 atoms, 4 bands): 7 s (120 irreducible k-points) and 7 s (294 irreducible k-points) on 4 vCPUs (AMD EPYC).", "Together these used 2.6 vCPU-minutes."]}}